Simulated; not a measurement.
{"formula": "Ca3Ta3WN8", "space_group": "R-3m", "property": "Bader charges", "method": {"name": "r²SCAN, with Bader's analysis of the density", "program": "our DFT code", "known_error": "In our tests on over 100 crystals, our DFT code's and VASP's mean charges of an element differed by 0.01 e in the median, and by about 0.3 e at most, in perchlorates, where our DFT code's match a calculation with all the electrons."}, "notes": ["Sites are numbered by element in the order of the structure's list, and are given only where an element's atoms differ by 0.05 e or more.", "A Bader charge is not an oxidation state: in a salt it's usually smaller, and in an alloy it also counts how the atoms share the space.", "Our own script averages the atoms' charges, and gives any maximum of the density on a bond between two like atoms of a non-metal or metalloid to those atoms.", "Electrons between the atoms, as in an electride, count as an atom's unless the density has a maximum there.", "The values leave out spin–orbit coupling."], "values": {"mean_charges_e": {"Ca": 1.43, "Ta": 2.43, "W": 2.24, "N": -1.72}, "charges_of_unlike_sites_e": {"N1": -1.82, "N2": -1.69}, "mean_basin_volumes_Å3": {"Ca": 11.5, "Ta": 10.4, "W": 10.6, "N": 13.9}}, "structure": {"cell": {"a": 6.204, "c": 16.841}, "sites": [["Ca", "9d", 0.5, 0, 0.5], ["Ta", "9e", 0.5, 0, 0], ["W", "3a", 0, 0, 0], ["N", "6c", 0, 0, 0.2618], ["N", "18h", 0.1641, 0.8359, 0.0673]], "relaxed_in": "r²SCAN", "starting_structure": "a calculated one from the Alexandria database"}, "ground_state": {"method": "r²SCAN", "program": "our DFT code", "energy_above_hull_meV_per_atom": 95, "magnetic_order": "none"}, "run_times": {"this_property": ["Our DFT code, r²SCAN single point with Bader charges (15 atoms, 448 k-points): 29 s on 4 vCPUs (AMD EPYC)."]}}